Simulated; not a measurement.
{"property": "core-level binding energies and their shifts (XPS)", "surface": "bare Cu(100)", "species": "Cl2 (chlorine), after a reaction on the surface. It is split into 2 × Cl (bonded to the surface's Cu). Within the adsorbate 1 Cl–Cl bond opened.", "structure_from": "r²SCAN+rVV10 in our DFT code relaxed it, after a search with a learned potential. That search was for the whole adsorbate and met this product on the way, so other products may lie lower, and the barrier to it wasn't calculated. In that functional it lies at -5.08 eV from the clean slab and the free adsorbate.", "series": ["Core levels of the products of the adsorption of chlorinating gases on bare Cu(100), changing the gas"], "slab": "The slab was cut from the bulk crystal, with 4 atomic layers. The lowest 2 are held at the bulk's places. Here its cell has 64 Cu and 2 Cl in all, on 1.01 nm², which makes 0.99 of the added species per nm².", "definition": "A binding energy is the energy that takes one electron out of that atom's core shell, with the other electrons relaxed and the nuclei held, as in the main line of an X-ray photoelectron spectrum (XPS). It counts from the Fermi level. For a shift from a gas, the clean face's work function is added. A shift is this line less the other, so that a positive one is a higher binding energy. Its initial-state part is the change in the depth of the shell's Kohn–Sham level without a hole, and its final-state part is the rest, which is negative where the hole is better screened. Satellites, multiplets and vibrations are left out.", "method": "Plane-wave PAW DFT in VASP 6.6.1, in r²SCAN, RPBE and PBEsol, all on that one structure, with a cutoff of 450 eV, real-space projectors, Gaussian smearing of 0.15 eV, a shifted 4×4 mesh, and the Coulomb kernel cut off across the vacuum. The PAW files are Cu and Cl_GW. Each energy is the difference of two self-consistent total energies, with and without the hole (ΔSCF). The hole is spherical and has no spin, and the rest of the core is frozen. The runs have no spin. The electron goes to the Fermi level. Our own classical correction, for a charge and its mirror image with the calculated dipole, takes out the repulsion of the hole's periodic images. Charges are Bader's, from critic2, and count the hole's own. They're only a rough guide to a shift, since a hole makes its atom's basin swell, and the border between two atoms of one element moves easily. So a species' gain of Bader electrons overstates what the hole draws from the slab, most of all where its atom is bonded to the surface. A bond here is a distance within about 0.4 Å of the sum of two covalent radii.", "scale": "The calculation gives only differences, so each functional is made to match one measured line of each element, which no shift depends on: Cl 2p3/2 at 207.39 eV in HCl gas (as given by Beach, 1985); Cu 2p3/2 at 932.7 eV from the Fermi level in copper (as given by the X-Ray Data Booklet).", "known_errors": "Our lab check was on faces of metals, clean and with atoms or small molecules. r²SCAN missed 19 measured shifts of the substrate's own top atoms by 0.07 eV on average, or 20% of their mean size (RPBE by 0.06 eV and PBEsol by 0.06 eV), and by 0.1 at most, and had the right sign in 15 of the 15 of 0.2 eV or more. It missed 34 binding energies by 0.20 eV on average, or 0.05% (RPBE by 0.26 eV and PBEsol by 0.27 eV), and by 0.7 at most. In a change of those from one species or surface to another it missed by 0.29 eV, or 23% of the changes' mean size. That met our own marks. On the molecules by which we chose the PAW files, r²SCAN's shifts differed on average from those of all-electron PySCF, whose whole core relaxes, by 0.09 eV for Cl (3%; 7 molecules; 0.03 eV in the final-state part alone) and 0.09 eV for Cu (16%; 3 molecules; 0.10 eV in the final-state part alone). In tests on Al, Cu or Ru, a line moved by 0.02 eV on average and 0.07 at most with the holes twice as far apart, at the same coverage (6 holes, in PBEsol); by 0.01 eV on average and 0.02 at most with a finer k-mesh (6 holes, in PBEsol); by 0.04 eV on average and 0.14 at most with a cutoff of 600 eV and exact projectors (6 holes, in r²SCAN). At the top of a tall species the holes' distance moved one by 0.11 eV. No thicker slab of a metal was tested. No shift of a surface species from a free molecule was checked against measurements, and such a one also has the error of the face's vacuum level. The lines are for this coverage, and include the field of the species in the other cells. In three PBEsol tests outside metals, a quarter of the coverage moved a line by 0.14 to 0.37 eV, or 14 to 27% of the species' change to the vacuum level. A line also depends on its structure: bonds 0.02 Å shorter moved one molecule's Hf 4f by 0.22 eV.", "substrate": {"about": "Its own lines are of a hole in a supercell of 64 atoms of the bulk crystal, at the slab's calculated lattice. The scales' crystals have lattices of their own, so even a pure metal's line can differ a little from the one that sets its scale.", "binding_energy_eV": {"Cu 2p3/2": {"r²SCAN": 932.8, "RPBE": 932.81, "PBEsol": 932.81}}, "clean_face's_work_function_eV": {"r²SCAN": 4.59, "RPBE": 4.37, "PBEsol": 4.68}, "work_function_with_the_species_in_r²SCAN_eV": 4.72}, "lines": [{"line": "Cl 2p3/2", "atom": "Cl1", "which_is": "Cl, bonded to 4 Cu of the surface", "atoms_like_it_with_itself": 2, "bond_lengths_ang": {"surface Cu": [2.45, 2.45, 2.46, 2.46]}, "height_over_the_clean_face's_outermost_heavy_atom_ang": 1.7, "binding_energy_eV": {"r²SCAN": 198.71, "RPBE": 198.75, "PBEsol": 198.75}, "shifts": [{"from": "free Cl2's Cl bonded to Cl", "eV": {"r²SCAN": -4.63, "RPBE": -4.71, "PBEsol": -4.47}, "initial-state_part_in_r²SCAN_eV": -0.89, "final-state_part_in_r²SCAN_eV": -3.74}], "in_r²SCAN": {"bader_charge_without_and_with_the_hole_e": [-0.57, -0.05], "species'_gain_of_bader_electrons_with_the_hole": 0.51, "correction_for_the_hole's_images_already_included_eV": -0.01}}, {"line": "Cu 2p3/2", "atom": "Cu2", "which_is": "surface Cu bonded to 8 Cu, and to Cl of the species", "atoms_like_it_with_itself": 8, "bond_lengths_ang": {"Cu": "2.46 to 2.59", "species Cl": [2.46]}, "height_over_the_clean_face's_outermost_heavy_atom_ang": 0.0, "binding_energy_eV": {"r²SCAN": 932.54, "RPBE": 932.53, "PBEsol": 932.53}, "shifts": [{"from": "the substrate's own line", "eV": {"r²SCAN": -0.26, "RPBE": -0.28, "PBEsol": -0.28}, "initial-state_part_in_r²SCAN_eV": -0.58, "final-state_part_in_r²SCAN_eV": 0.32}], "in_r²SCAN": {"bader_charge_without_and_with_the_hole_e": [0.12, 0.6], "correction_for_the_hole's_images_already_included_eV": 0.0}}], "agreement_of_the_functionals": {"shifts_whose_sign_they_agree_on": 2, "shifts_whose_sign_they_disagree_on": 0, "their_mean_span": "0.13 eV, or 5% of the shifts' mean size"}, "clean_face's_top_atoms'_binding_energies_in_r²SCAN_eV": ["Cu bonded to 8 Cu, 0.0 Å deep: 932.43", "Cu bonded to 12 Cu, 1.7 Å deep: 932.76"], "structure": {"about": "In Å, with z along the outward normal. The atoms with lines are numbered, and the rest of the species and the slab's nearest atoms follow.", "cell_ang": [[10.07, 0.0, 0.0], [0.0, 10.07, 0.0], [0.0, 0.0, 18.0]], "atoms": ["Cl1 0.00 0.00 0.00", "Cu2 -1.28 -1.30 -1.65", "Cl 5.01 0.00 0.00", "Cu 3.75 -1.30 -1.65", "Cu 3.75 1.30 -1.65", "Cu 1.26 -1.30 -1.65", "Cu 1.26 1.30 -1.65", "Cu -2.53 -2.49 -3.40", "Cu -1.28 1.30 -1.65", "Cu 6.29 -1.30 -1.65", "Cu 6.29 1.30 -1.65", "Cu -1.27 -3.79 -1.71", "Cu -0.01 -2.51 -3.43", "Cu -2.53 0.00 -3.41", "Cu -0.01 0.00 -3.46", "Cu -5.05 0.00 -3.46", "Cu -3.79 -3.79 -1.71", "Cu 1.25 -3.79 -1.71", "Cu -1.27 -1.26 -5.23"]}, "run_times": ["the ground state of a slab in VASP, in PBEsol and then RPBE and then r²SCAN (66 atoms): 2,551 s on 16 vCPUs (Intel Xeon).", "a core hole of a slab in VASP, in PBEsol and then RPBE and then r²SCAN, 2 runs (66 atoms): 1,838 to 2,076 s each on 16 vCPUs (AMD EPYC, Intel Xeon)."]}